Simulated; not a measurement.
{"reaction": "TiCl4(NMe3) → TiCl4 + NMe3", "what": "Loss of NMe3 from tetrachloro(trimethylamine)titanium as a neutral molecule, in the gas", "ligands": {"NMe3": "trimethylamine"}, "about": "Each species is calculated as one uncharged molecule in vacuum, in its lowest form found, whatever its form in a real solid, liquid or vapour. Molecules are chosen to fill series, and some have never been made.", "series": ["Loss of NMe3 from MCl4(NMe3) as a neutral molecule, in the gas", "Loss of L from TiCl4L as a neutral molecule, in the gas", "Loss of NMe3 from Ti(NMe3)Z4 as a neutral molecule, in the gas"], "method": {"program": "The DFT code, in Gaussian basis sets, with all electrons and scalar relativity (X2C).", "structures": "Shapes, conformers and spins were searched with the learned potential OrbMol-v2. The lowest few of each spin were then relaxed in PBE0-D3(BJ), which also gave the harmonic vibrations. That used x2c-TZVPPall on C and H, and the energies' basis on other atoms.", "energies": "Single points on those structures, each with a search for lower electronic states, in x2c-TZVPPall (quadruple zeta from K on) with added diffuse functions, and with no counterpoise correction. Open shells are unrestricted, and so is a singlet where that lowers it. Each species has the spin that is lowest in ωB97M-V, which is the main method. ωB97M(2) is a double hybrid.", "CCSD(T)": "On restricted Hartree–Fock orbitals, in x2c-TZVPPall, plus MP2's change on going to x2c-QZVPPall with added diffuse functions. Hf to Hg instead have cc-pwCVTZ-PP and cc-pwCVQZ-PP, with core potentials. The valence is correlated, with any shells just under it, and the rest is frozen. It isn't extrapolated to a complete basis.", "thermal_terms": "An ideal gas at 1 bar, of rigid rotors with PBE0-D3(BJ)'s unscaled harmonic vibrations. The entropy of modes under about 100 cm⁻¹ is damped by Grimme's formula. Only one conformer counts, so entropies and free energies of floppy molecules are rough. All the methods share these terms, and the spin–orbit shift.", "charges_and_bond_orders": "Intrinsic charges and spin populations come from the DFT code's own form of intrinsic atomic orbitals, and bond orders are Wiberg–Mayer indices in similar orbitals.", "spin_orbit_coupling": "Only degenerate radicals' first-order lowering is counted, from their PBE0 orbitals, or for a free atom from the DFT code's built-in PBE atom."}, "check_against_measurements": "This reaction counts as unchecked, as the check had too few cases like it. On 25 measured binding enthalpies of neutral ligands (mostly CO on transition metals, and amines and ethers on group 13), ωB97M-V is off by a mean of 13 kJ/mol (12%), and misses the marks that were set beforehand.", "check_of_the_search": "Of 139 random reactions that were searched again, with 2.5 times the effort and other random starts, 0 of 263 species and 2 of 32 saddles came out over 4 kJ/mol lower. The largest fall in a barrier was 41 kJ/mol (13%). The reaction enthalpies moved by a mean of 0.1 kJ/mol (0.04%). That leaves out 1 whose repeat hadn't ended.", "products_less_reactants": {"enthalpy_at_298_K_kJ_per_mol": {"ωB97M-V": 69.1, "PBE0-D3(BJ)": 66.0, "r²SCAN-D4": 62.9, "ωB97M(2)": 73.8, "CCSD(T)": 78.2}, "agreement": "The 5 values agree on its sign. They span 15 kJ/mol, or 22% of ωB97M-V's.", "its_parts_kJ_per_mol": {"ωB97M-V electronic energy": 78.5, "spin–orbit shift": 0.0, "PBE0-D3(BJ) zero-point energy": -10.1, "heating to 298 K": 0.7}, "PBE0-D3(BJ)_entropy_at_298_K_J_per_mol_K": 173, "ωB97M-V_Gibbs_energy_at_1_bar_kJ_per_mol": {"298 K": 18, "500 K": -18, "700 K": -53}, "D3(BJ)_dispersion's_part_of_PBE0's_value_kJ_per_mol": 28.2}, "the_broken_bond_in_PBE0-D3(BJ)": {"ligand": "NMe3", "distances_Å": {"Ti–N": 2.405}, "bond_order": 0.28, "relaxed_force_constant_N_per_m": 52, "ligand's_intrinsic_charge_e": 0.15, "ligand's_Bader_charge_e": 0.1, "electronic_energy_to_part_the_unrelaxed_fragments_kJ_per_mol": 132, "their_relaxation_afterwards_kJ_per_mol": {"the rest": -51, "the ligand": -6}}, "ceilings_on_the_rate": {"method": "A rough ceiling, as no path was searched: the equilibrium constant, times the rate at which the two products would rejoin if every collision of hard spheres 5 Å across did so, and at most kT/h. A barrier to rejoining, a change of spin or the need to line up makes the real rate lower, perhaps by powers of ten. It's the forward rate alone, in the high-pressure limit, so a small molecule at a reactor's pressure can be far slower, and a surface far faster. The rates aren't checked against measurements, and an error of 10 kJ/mol changes one 8-fold at 300 °C. The methods share their entropies, whose error can be tenfold too, and isn't in the spread.", "200 °C": {"log10_of_the_rate_per_s": {"ωB97M-V": 11.2, "PBE0-D3(BJ)": 11.6, "r²SCAN-D4": 11.9, "ωB97M(2)": 10.7, "CCSD(T)": 10.2}, "spread_across_methods_in_powers_of_ten": 1.7, "in_ωB97M-V": {"set_by": "the products' parting", "ΔH_kJ_per_mol": 67, "log10_of_the_prefactor_of_exp(−ΔH/RT)_per_s": 18.6}}, "300 °C": {"log10_of_the_rate_per_s": {"ωB97M-V": 12.5, "PBE0-D3(BJ)": 12.8, "r²SCAN-D4": 13.1, "ωB97M(2)": 12.1, "CCSD(T)": 11.7}, "spread_across_methods_in_powers_of_ten": 1.4, "at the cap that kT/h sets": ["r²SCAN-D4"], "in_ωB97M-V": {"set_by": "the products' parting", "ΔH_kJ_per_mol": 65, "log10_of_the_prefactor_of_exp(−ΔH/RT)_per_s": 18.5}}, "400 °C": {"log10_of_the_rate_per_s": {"ωB97M-V": 13.1, "PBE0-D3(BJ)": 13.1, "r²SCAN-D4": 13.1, "ωB97M(2)": 13.1, "CCSD(T)": 12.7}, "spread_across_methods_in_powers_of_ten": 0.4, "at the cap that kT/h sets": ["ωB97M-V", "PBE0-D3(BJ)", "r²SCAN-D4"]}}, "species": [{"species": "TiCl4(NMe3)", "name": "tetrachloro(trimethylamine)titanium", "formula": "C3H9Cl4NTi", "spin": "singlet", "starts_relaxed": {"by the learned potential": 40, "by DFT, until clearly higher": 1}, "in_PBE0-D3(BJ)": {"bonds_to_the_centre": [{"ligand": "Cl", "count": 4, "distances_Å": {"Ti–Cl": 2.207}, "bond_order": 0.97, "relaxed_force_constant_N_per_m": 208, "ligand's_intrinsic_charge_e": -0.35}, {"ligand": "NMe3", "count": 1, "distances_Å": {"Ti–N": 2.405}, "bond_order": 0.28, "relaxed_force_constant_N_per_m": 52, "ligand's_intrinsic_charge_e": 0.15}], "angles_degrees": {"Cl–Ti–Cl": [96, 119], "Cl–Ti–N": [84, 180]}, "centre's_charge_e": {"intrinsic": 1.21, "Bader": 2.1}, "dipole_moment_D": 5.31, "highest_filled_level_eV": -8.48, "orbital_gap_eV": 5.22, "zero_point_energy_kJ_per_mol": 341.3, "entropy_at_298_K_J_per_mol_K": 465, "strongest_harmonic_infrared_bands_[cm⁻¹,km/mol]": [[426, 210], [473, 284], [856, 45], [1036, 35], [3032, 143]], "atoms_Å": "Ti 0.000 0.000 0.000; Cl -0.571 -0.388 2.096; Cl 1.999 -0.623 -0.700; Cl -1.073 -1.731 -0.841; Cl -1.112 1.523 -1.147; C 2.184 1.452 1.888; N 1.170 1.890 0.919; C 1.846 2.648 -0.143; C 0.238 2.794 1.606; H 1.707 0.910 2.701; H 2.709 2.323 2.296; H 2.904 0.801 1.398; H 2.564 2.009 -0.652; H 1.114 3.008 -0.862; H 2.374 3.505 0.291; H -0.509 3.156 0.904; H -0.258 2.265 2.416; H 0.786 3.649 2.019"}}, {"species": "TiCl4", "name": "titanium tetrachloride", "formula": "Cl4Ti", "spin": "singlet", "starts_relaxed": {"by the learned potential": 16, "by DFT, until clearly higher": 3}, "in_PBE0-D3(BJ)": {"bonds_to_the_centre": [{"ligand": "Cl", "count": 4, "distances_Å": {"Ti–Cl": 2.163}, "bond_order": 1.08, "relaxed_force_constant_N_per_m": 269, "ligand's_intrinsic_charge_e": -0.29}], "angles_degrees": {"Cl–Ti–Cl": [109]}, "centre's_charge_e": {"intrinsic": 1.18, "Bader": 2.06}, "dipole_moment_D": 0.0, "highest_filled_level_eV": -9.63, "orbital_gap_eV": 5.93, "zero_point_energy_kJ_per_mol": 15.2, "entropy_at_298_K_J_per_mol_K": 351, "strongest_harmonic_infrared_bands_[cm⁻¹,km/mol]": [[509, 438]], "atoms_Å": "Ti 0.000 0.000 0.000; Cl 1.561 -1.172 -0.932; Cl 0.659 2.050 0.199; Cl -0.437 -0.809 1.957; Cl -1.782 -0.070 -1.223"}}, {"species": "NMe3", "name": "trimethylamine", "formula": "C3H9N", "smiles": "CN(C)C", "spin": "singlet"}], "run_times": ["search over shapes, conformers and spins, with the learned potential OrbMol-v2, 3 runs (5 to 18 atoms): 17 to 151 s each on 4 vCPUs (AMD EPYC).", "PBE0-D3(BJ) relaxations and vibrations, in the DFT code (18 atoms): 261 s on 8 vCPUs (AMD EPYC).", "single points in four functionals, with PBE0's charges and bond orders, in the DFT code (18 atoms): 226 s on 8 vCPUs (AMD EPYC).", "PBE0-D3(BJ) relaxations and vibrations, in the DFT code, 2 runs (5 to 13 atoms): 19 to 136 s each on 4 vCPUs (AMD EPYC).", "single points in four functionals, with PBE0's charges and bond orders, in the DFT code, 2 runs (5 to 13 atoms): 36 to 40 s each on 4 vCPUs (AMD EPYC).", "CCSD(T) in a triple-zeta basis, and MP2 in a quadruple-zeta one, in the DFT code (18 atoms): 695 s on 32 vCPUs (AMD EPYC).", "CCSD(T) in a triple-zeta basis, and MP2 in a quadruple-zeta one, in the DFT code, 2 runs (5 to 13 atoms): 22 to 25 s each on 8 vCPUs (AMD EPYC).", "PBE0-D3(BJ) single points of the two unrelaxed fragments, in the DFT code (5 atoms): 9 s on 8 vCPUs (AMD EPYC)."]}